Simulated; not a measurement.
{"formula": "Y2ScTe3", "space_group": "Immm", "property": "relaxed structure and formation energy", "method": {"name": "r²SCAN+rVV10", "program": "dft"}, "notes": ["A learned potential took the relaxation's first steps, and DFT finished it. No distortion of lower symmetry was looked for, except any that an order of spins or orbitals brings, so the crystal may be unstable against one.", "The values with spin–orbit coupling rest on a further run, with no atom moved. All the others leave it out.", "The hull is built from a list of measured and predicted phases of these elements, in the same method. Most of those were relaxed by a learned potential and then loosely by DFT, which in a few left the potential's cell as it was.", "In our tests the cohesive energies of 22 transition metals missed by 0.4 eV per atom on average, and a compound carries its elements' errors in proportion.", "The states at the Fermi level are averaged over about 0.1 eV.", "A label such as Te1 counts that element's sites, in the structure's order.", "The formation energy is relative to hcp Y (ferromagnetic in r²SCAN+rVV10, unlike the real metal; the moments lower that metal by about 40 meV per Y atom), hcp Sc (ferromagnetic in r²SCAN+rVV10, unlike the real metal; the moments lower that metal by about 40 meV per Sc atom) and trigonal Te.", "Our list of phases has no other structure of this formula, so none was compared."], "structure": {"cell": {"a": 4.283, "b": 6.046, "c": 12.843}, "sites": [["Y", "4i", 0, 0, 0.3261], ["Sc", "2a", 0, 0, 0], ["Te", "2d", 0.5, 0, 0.5], ["Te", "4j", 0.5, 0, 0.1569]], "relaxed_in": "r²SCAN+rVV10", "before_relaxation": {"source": "a calculated one from the Alexandria database", "space_group": "Immm", "cell": {"a": 4.31, "b": 6.077, "c": 12.902}, "sites": [["Y", "4i", 0, 0, 0.3258], ["Sc", "2a", 0, 0, 0], ["Te", "2d", 0.5, 0, 0.5], ["Te", "4j", 0.5, 0, 0.1563]]}}, "values": {"formation_energy_eV_per_atom": -1.45, "energy_above_hull_meV_per_atom": 56, "cohesive_energy_eV_per_atom": 4.85, "band_gap_eV": 0.0, "states_at_fermi_level_per_eV_per_atom": 0.6, "unenhanced_sommerfeld_coefficient_mJ_per_K2_per_mol_of_atoms": 1.4, "density_g_per_cm3": 6.05, "volume_Å3_per_atom": 27.72, "magnetic_order": "none", "formation_energy_with_spin_orbit_eV_per_atom": -1.441, "band_gap_with_spin_orbit_eV": 0.0, "states_at_fermi_level_with_spin_orbit_per_eV_per_atom": 0.6, "dimensions_of_bonding": 3, "is_polar": false, "nearest_neighbours_Å": {"Sc–Te": 2.94, "Y–Te": 3.03}, "neighbours": {"Y": "6 Te (2 at 3.03, 2 at 3.05 and 2 at 3.09 Å) [YTe₆ octahedron]", "Sc": "6 Te (4 at 2.94 and 2 at 3.02 Å) [ScTe₆ octahedron, angles 87 to 93°]", "Te1": "2 Sc at 3.02 Å and 4 Y at 3.09 Å", "Te2": "2 Sc at 2.94 Å and 4 Y (2 at 3.03 and 2 at 3.05 Å)"}, "lowest_mixture_of_other_formulas": [{"formula": "YTe", "space_group": "P6_3/mmc", "share_of_atoms": 0.667, "formation_energy_eV_per_atom": -1.578, "structure_is_by_analogy": true}, {"formula": "ScTe", "space_group": "P6_3/mmc", "share_of_atoms": 0.333, "formation_energy_eV_per_atom": -1.363, "structure_is_from": "the Materials Project"}], "energy_above_that_mixture_meV_per_atom": 56}, "notes_on_the_results": {"notes": ["Through its 6 Te, Y shares edges with 7 Y and 5 Sc, and corners with 4 Y (Y–Te–Y 172 to 180°) and 2 Sc. Through its 6 Te, Sc shares edges with 10 Y and 2 Sc, and corners with 4 Y and 2 Sc (Sc–Te–Sc 180°).", "The YTe in the mixture lies 35 meV per atom below a measured form, which is in space group Fm-3m (COD 9008769).", "No lower state came from starting with parallel or opposed spins."], "on_the_method": {"known_error": "On compounds with a large volume per atom in our tests, it missed measured formation enthalpies by 0.06 eV per atom and volumes by 1.7% on average. Its competing phases and elements may have used any of our builds. Put on one zero, their energies agreed within 0.13 meV per atom in nine of ten, but about one magnetic run in fifty ended in another state."}}, "run_times": {"relaxation_and_ground_state": ["The learned potential PET-MAD, first guess at the structure, which DFT may not use (6 atoms): 12 s on 4 vCPUs (AMD EPYC).", "r²SCAN+rVV10 single point, 9 runs (6 atoms): from 8 s (240 k-points, light settings) to 13 s (192 k-points, spin-polarised, light settings) on 4 vCPUs (AMD EPYC), summing to 93 s.", "r²SCAN+rVV10 single point, 4 runs (12 atoms, spin-polarised, light settings): from 10 s (96 k-points) to 15 s (120 k-points) on 16 vCPUs (AMD EPYC), summing to 53 s.", "r²SCAN+rVV10 relaxation (6 atoms, 240 k-points, 4 steps): 9 s on 16 vCPUs (AMD EPYC).", "r²SCAN+rVV10 single point with band energies (6 atoms, 243 k-points, bands at 220 k-points): 7 s on 16 vCPUs (AMD EPYC).", "r²SCAN+rVV10 single point with density of states (6 atoms, 135 k-points, 1,080-point k-mesh for the density of states): 8 s on 16 vCPUs (AMD EPYC).", "r²SCAN+rVV10+SOC single point with density of states (6 atoms, 135 k-points, 1,080-point k-mesh for the density of states): 22 s on 16 vCPUs (AMD EPYC).", "Together these used 33 vCPU-minutes."]}}